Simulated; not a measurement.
{"formula": "Sc2TiAuN", "space_group": "P4/mmm", "property": "plasma frequency and Fermi velocity", "method": {"name": "r²SCAN", "program": "The DFT code and BoltzTraP2 26.3.1", "known_error": "In our tests on 28 metals, its plasma frequencies missed the measured ones by 13% in the median and were mostly too high, most of all in the magnets Fe and FeSn, at 1.7 and 2.6 times the measured."}, "notes": ["BoltzTraP2 interpolated the bands from 245 irreducible k-points. The sums over the Fermi surface are at 300 K, without spin–orbit coupling. The plasma frequency is Drude's, unscreened. All electrons are taken to have one mean free path λ, which isn't calculated. Correlations that make electrons heavier are left out."], "values": {"plasma_frequency_eV": 2.85, "rms_fermi_velocity_1e5_m_per_s": 3.03, "resistivity_times_mean_free_path_1e-16_ohm_m2": 19.9, "lowest_plasma_frequency_eV": 2.48, "highest_plasma_frequency_eV": 3.48, "resistivity_times_mean_free_path_along_best_axis_1e-16_ohm_m2": 15.7, "resistivity_times_mean_free_path_along_worst_axis_1e-16_ohm_m2": 23.0}, "structure": {"cell": {"a": 4.369, "c": 4.133}, "sites": [["Sc", "2e", 0, 0.5, 0.5], ["Ti", "1a", 0, 0, 0], ["Au", "1c", 0.5, 0.5, 0], ["N", "1b", 0, 0, 0.5]], "relaxed_in": "r²SCAN", "starting_structure": "a calculated one from the Alexandria database"}, "ground_state": {"method": "r²SCAN", "program": "dft", "energy_above_hull_meV_per_atom": 42, "magnetic_order": "none"}, "notes_on_the_results": {"notes": ["The plasma frequency is 2.48 eV in the ab plane and 3.48 along c, with a root mean square of 2.85. On their own k-mesh, these sums have 0.53 states per eV and atom at the Fermi level.", "The resistivity times λ is 23.0 × 10⁻¹⁶ Ω m² in the ab plane and 15.7 along c, with a harmonic mean of 19.9."]}, "run_times": {"this_property": ["r²SCAN single point with band energies, 3 runs (5 atoms, 588 k-points): from 7 s (bands at 100 k-points) to 11 s (bands at 245 k-points) on 4 vCPUs (AMD EPYC), summing to 28 s.", "BoltzTraP2, band interpolation and Boltzmann transport, 2 runs (5 atoms, 5 bands): 5 s (100 irreducible k-points) and 5 s (245 irreducible k-points) on 4 vCPUs (AMD EPYC).", "Together these used 2.5 vCPU-minutes."]}}